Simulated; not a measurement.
{"series": "Ta(CH3O)3*, on the clean faces of conductors", "what_changes": "the face", "about": "These values are gathered from the members' own records, and the series may have further members that aren't given here. A pair of members is compared in the methods that have both. The methods disagree on it if two put it in opposite orders, each by more than any stated margin, and it's otherwise too close to tell if one is within that margin. Signs are counted likewise. A percentage is null where the mean size is within the margin. Agreement between methods doesn't show that they're right.", "quantities": [{"quantity": "the energy of Ta(solid) + 3 CH4(g) + 3 H2O(g) → Ta(CH3O)3* + 4.5 H2(g), in eV", "methods_and_checks": ["Plane-wave PAW DFT. rev-vdW-DF2 made the structures and vibrations, from starts that learned potentials proposed, and r²SCAN+rVV10, optB88-vdW and RPBE are single points on those structures. optB88-vdW is close kin to rev-vdW-DF2, so their agreement shows little, and RPBE has no dispersion, so it binds large fragments too weakly. A star marks what is adsorbed. Each fragment is alone in its cell on a clean face, where a film that grows is crowded and rough. Energies are electronic, with no zero-point energy unless they say so. Against 9 binding energies of H, O and small molecules on Ru, Rh and Ir, derived from measurements, the mean absolute error was 0.33 eV (29% of the mean size) in rev-vdW-DF2, 0.49 (43%) in r²SCAN+rVV10, 0.33 (29%) in optB88-vdW and 0.29 (25%) in RPBE. In rev-vdW-DF2, all of them were too strong. RPBE's error is mostly that of NH₃ and two alkanes, which it binds too weakly or not at all. In rev-vdW-DF2, 7 differences between them of over 0.2 eV (0.61 on average) were 25% off, and 100% had the right sign. So rev-vdW-DF2 missed our pass mark (0.2 eV and 25%, with differences under 50% off and 85% right in sign). Trends between faces are barely tested. No measured case had a halogen, a precursor or a large ligand, or was on Mo or a compound. In all 26 whole reactions that were checked against tabulated enthalpies (of metal halides, carbonyls and RuO₄), all four methods put the way from the gaseous precursor to the film too far uphill, by a mean 1.6 to 1.9 eV a molecule (47% to 57% of the mean size). Their spread doesn't show this error, and how it's shared among the steps is unknown."], "members": [{"member": "Al₃Ta(110)", "rev-vdW-DF2": -0.31, "r²SCAN+rVV10": -0.23, "optB88-vdW": -0.71, "RPBE": 1.64}, {"member": "TaSi₂(10-12)", "note": "It moves an atom of the slab by 0.99 Å, so it doesn't simply lie on the face as that was cut.", "rev-vdW-DF2": -0.29, "r²SCAN+rVV10": -0.33, "optB88-vdW": -0.61, "RPBE": 1.69}, {"member": "ε-TaN(10-11)", "rev-vdW-DF2": -1.86, "r²SCAN+rVV10": -1.9, "optB88-vdW": -2.32, "RPBE": 0.33}], "agreement": {"margin": 0.05, "all methods but RPBE": {"on_each_member's_sign": {"agree": 3, "disagree": 0}, "on_each_pair's_order": {"agree": 2, "disagree": 1}}, "all methods": {"on_each_member's_sign": {"agree": 0, "disagree": 3}, "on_each_pair's_order": {"agree": 2, "disagree": 1}}, "r²SCAN+rVV10 against rev-vdW-DF2": {"on_each_member's_sign": {"agree": 3, "disagree": 0}, "on_each_pair's_order": {"agree": 2, "disagree": 0, "too_close_to_tell": 1}, "mean_difference": 0.0, "mean_absolute_difference_as_percent_of_the_mean_size": 6.5, "mean_absolute_difference_in_changes_between_members_as_percent_of_their_mean_size": 7.6}, "optB88-vdW against rev-vdW-DF2": {"on_each_member's_sign": {"agree": 3, "disagree": 0}, "on_each_pair's_order": {"agree": 2, "disagree": 0, "too_close_to_tell": 1}, "mean_difference": -0.393, "mean_absolute_difference_as_percent_of_the_mean_size": 48.0, "mean_absolute_difference_in_changes_between_members_as_percent_of_their_mean_size": 8.9}, "RPBE against rev-vdW-DF2": {"on_each_member's_sign": {"agree": 0, "disagree": 3}, "on_each_pair's_order": {"agree": 2, "disagree": 0, "too_close_to_tell": 1}, "mean_difference": 2.04, "mean_absolute_difference_as_percent_of_the_mean_size": 248.8, "mean_absolute_difference_in_changes_between_members_as_percent_of_their_mean_size": 15.3}}}]}